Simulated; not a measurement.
{"formula": "Mn", "space_group": "P4_132", "property": "a calculation that gave no result", "of": {"calculation": "magnetocrystalline anisotropy", "settings": {"functional": "r2SCAN", "self-consistent": false}}, "method": {"name": "magnetocrystalline anisotropy, for the crystal as relaxed in r²SCAN", "program": "dft"}, "notes": ["The remaining notes are on the crystal's structure and ground state.", "A real form can lie above another if it is made at high pressure or temperature. DFT can also misrank two forms, as r²SCAN puts rutile above anatase, and hcp Co above bcc.", "r²SCAN can give a metal moments that are too large, or that the real one lacks, and can choose the wrong order.", "r²SCAN's large moments on Mn made several metals' volumes over 5% too large in our tests."], "caution": "The crystal's structure or ground state is in some doubt; see the notes after the results.", "structure": {"cell": {"a": 6.586}, "sites": [["Mn", "8c", 0.0594, 0.0594, 0.0594], ["Mn", "12d", 0.125, 0.1975, 0.4475]], "relaxed_in": "r²SCAN", "starting_structure": "a measured one from the Crystallography Open Database"}, "ground_state": {"method": "r²SCAN", "program": "dft", "energy_above_hull_meV_per_atom": 21, "magnetic_order": "antiferromagnetic"}, "notes_on_the_results": {"notes": ["The anisotropy is not settled, since the spins' response to spin–orbit coupling comes out unstable. An unstable response may be the method's fault, or the calculated collinear order may be no minimum.", "The remaining notes are on the crystal's structure and ground state.", "Its volume ends 13% larger than in the measured structure from which it began, which is beyond the usual error.", "The crystal lies 21 meV per atom above another structure of this formula, in space group Im-3m.", "A non-collinear magnetic order, of which none was calculated, is likely to be lower.", "In its magnetic order, a distortion strains the crystal by up to 0.9% and shifts atoms by up to 0.04 Å, which is averaged out in the structure that is given."]}, "run_times": {"this_calculation": ["r²SCAN single point with force-theorem magnetic anisotropy, stopped by an error, 3 runs (20 atoms, 128 k-points, spin-polarised): 2.6 to 5.8 min each on 16 vCPUs (AMD EPYC), summing to 11 min."]}}